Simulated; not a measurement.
{"subject": "Diffusion of one Ti adatom at a close-packed step of Mo(110)", "series": ["Adatoms at a close-packed step of Mo(110), in which the adatom changes", "Ti adatoms at a close-packed step of metals' bcc (110) faces, in which the substrate's metal changes"], "substrate": "The cell has Mo₈₀ and one adatom, in 10.89 × 11.76 Å at 90°, and is 24.7 Å high. It was cut from the bcc crystal (a = 3.143 Å in r²SCAN+rVV10), with close-packed rows along x, and its lowest 40 atoms are held. The slab is the vicinal (5 4 1) face, whose straight steps have no kinks and lie only four or five rows apart. The clean slab was relaxed in each semilocal method, also from one random shake, which found nothing lower by over 0.02 eV. No other reconstruction was tried, whatever the real face does.", "method": {"r²SCAN+rVV10": "Plane-wave PAW in the DFT code, with a cutoff of 450 eV (the middle of a smooth one), 3 × 3 k-points centred on Γ, Gaussian smearing of 0.15 eV extrapolated to zero, and a dipole correction. Spin is collinear, with a free moment. Each site and saddle is converged to 0.03 eV/Å on DFT's own forces, and each saddle's DFT curvature along its path is negative or nearly zero, unless a doubt says otherwise. Forces had an SCF tolerance of 1e-6 eV an atom, which is looser than the default. Each energy had the default, and the program's search for lower electronic states. In a magnetic slab that search keeps the order of the slab's moments.", "PBEsol": "Converged in the same way at its own lattice constant (-0.4%), with a cutoff of 420 eV. Its points began at r²SCAN+rVV10's, and it had no search of its own for other sites or paths.", "RPBE": "Converged in the same way at its own lattice constant (+1.0%), with a cutoff of 420 eV. Its points began at r²SCAN+rVV10's, and it had no search of its own for other sites or paths.", "search": "The learned potential PET-MAD-S v1.6.0 and then PET-OMAD-S v1.0.0, corrected to this case's 40 r²SCAN+rVV10 points, proposed the structures. From 24 unlike places it found 4 sites and traced 5 paths between sites, and 2 exchanges with one surface atom, of which DFT followed the lowest if it came within about 0.6 eV of the hops. Every energy here is DFT's, but which sites a saddle joins, and the stability of each point in other directions, rest on that corrected potential.", "left_out": "The energies have no zero-point or thermal part, and no spin–orbit coupling. The cell is neutral, and the surface has no defects but those named."}, "known_errors": ["Against 5 measured barriers along steps, r²SCAN+rVV10's median error is 35% (0.27 eV), and against 10 measured Ehrlich–Schwoebel barriers it is 0.15 eV (120% of their mean size), with 0.68 eV the worst. PBEsol's are 39% and 136%, and RPBE's 30% and 98%. Always guessing the median measured value would err by 18% and 0.05 eV (44%), so both miss our marks. It was noticed afterwards that one measured descent probably counts from a trap at the step's brink. Counted so, r²SCAN+rVV10's median error falls to 0.10 eV (85%), which still misses. Real steps have kinks, at which descent can be easier. On flat faces, mostly of metals, r²SCAN+rVV10's barriers have a median error of 26% against 87 measurements, which misses our mark of 20%.", "Against 26 measured adsorption energies of metal atoms, nearly all on metals, r²SCAN+rVV10's median error is 26% (0.53 eV; always guessing the measured median gives 15%), and it binds too strongly in 21. That misses our mark of 10%.", "A harder search from other starts, begun on another potential, was made for 7 random cases of this sort (1 slower one had not ended, and may do worse). It changed none of 27 barriers by over 0.03 eV, and 1 more had a value in only one of the searches. Rearranged structures are only met by chance, and it met one over 0.1 eV below the usual search's lowest in none of those cases.", "In 4 random cases at steps, one more layer with a finer k-mesh and more vacuum changed barriers by a mean of 0.02 eV (4% of their mean size) and at most 0.05 eV, and adsorption energies by a mean of 0.01 eV (1% or less of their mean size) and at most 0.01 eV. It changed one case's Ehrlich–Schwoebel barriers by more, from +0.09 to -0.06 eV by a hop, and from -0.07 to -0.16 by exchange. Wider terraces weren't tried. "], "meanings": "An adsorption energy is from the clean slab and the free atom, and is negative where the atom binds. The terrace's hop runs along the step, between the first and second rows behind the edge's own. A barrier for descending counts from the lowest site at the brink, or from the terrace's if the brink has none. An Ehrlich–Schwoebel barrier is the descent's saddle less that of the terrace's hop. In an exchange the adatom takes the place of an atom of the edge, and pushes it out to the step's foot. Exchange on the terrace and along the foot isn't covered, though on some (100) faces it is the terrace's easier move.", "doubts": ["Some of these results are doubtful; see the notes after them."], "energies_eV": {"barrier for hopping on the terrace": {"r²SCAN+rVV10": 0.389, "PBEsol": 0.325, "RPBE": 0.336}, "barrier for hopping along the step's foot": {"r²SCAN+rVV10": 0.467, "PBEsol": 0.469, "RPBE": 0.45}, "barrier for descending by a hop": {"r²SCAN+rVV10": 1.328, "PBEsol": 1.301, "RPBE": 1.249}, "Ehrlich–Schwoebel barrier, by a hop": {"r²SCAN+rVV10": 1.303, "PBEsol": 1.298, "RPBE": 1.242}, "barrier for descending by exchange": {"r²SCAN+rVV10": 0.966, "PBEsol": 0.776, "RPBE": 0.817}, "Ehrlich–Schwoebel barrier, by exchange": {"r²SCAN+rVV10": 0.941, "PBEsol": 0.772, "RPBE": 0.81}, "energy at the step's foot, from the terrace": {"r²SCAN+rVV10": -0.73, "PBEsol": -0.868, "RPBE": -0.718}, "adsorption energy at the step's foot": {"r²SCAN+rVV10": -5.506, "PBEsol": -6.459, "RPBE": -5.34}}, "agreement_between_methods": ["The barrier for hopping along the step's foot spans 0.019 eV among these 3 methods, or 4% of their mean size.", "The adsorption energy at the step's foot spans 1.119 eV among these 3 methods, or 19% of their mean size.", "Of descent by a hop and descent by exchange, descent by exchange is lower in r²SCAN+rVV10, PBEsol and RPBE.", "They agree on the sign of each energy that more than one of them gives."], "rates_per_second": {"about": "At 25, 100, 250 and 400 °C, for crossing one copy of that saddle from the site that its barrier counts from, by transition-state theory with no tunnelling or recrossing. Every method takes r²SCAN+rVV10's prefactors, which treat the adatom alone, on a held slab, as a quantum harmonic oscillator. The prefactors haven't been checked against measurements, and an error of 0.1 eV in a barrier changes a rate 49-fold at 25 °C and 5.6-fold at 400 °C.", "hopping on the terrace": {"prefactor": "3.2e12, 3.2e12, 3.2e12, 3.2e12 (from vibrations of 2.6, 3.8 and 7.2 THz at the site, and 3.3 and 6.8 THz across the saddle)", "r²SCAN+rVV10": "8.6e5, 1.8e7, 5.7e8, 3.9e9", "PBEsol": "1.0e7, 1.3e8, 2.4e9, 1.2e10", "RPBE": "6.8e6, 9.3e7, 1.8e9, 9.7e9", "fastest_over_slowest": "12, 7.3, 4.1, 3"}, "hopping along the step's foot": {"prefactor": "3.0e12, 3.0e12, 2.9e12, 2.9e12 (from vibrations of 2.6, 4.3 and 6.4 THz at the site, and 3.9 and 6.3 THz across the saddle)", "r²SCAN+rVV10": "3.8e4, 1.5e6, 9.3e7, 9.4e8", "PBEsol": "3.5e4, 1.4e6, 8.9e7, 9.1e8", "RPBE": "7.3e4, 2.5e6, 1.4e8, 1.3e9", "fastest_over_slowest": "2.1, 1.8, 1.5, 1.4"}, "descending by a hop": {"prefactor": "5.0e12, 4.9e12, 4.9e12, 4.9e12 (from vibrations of 2.4, 3.5 and 6.6 THz at the site, and 2.2 and 5.3 THz across the saddle)", "r²SCAN+rVV10": "1.8e-10, 5.7e-6, 7.8e-1, 5.5e2", "PBEsol": "5.1e-10, 1.3e-5, 1.4e0, 8.8e2", "RPBE": "3.8e-9, 6.6e-5, 4.5e0, 2.2e3", "fastest_over_slowest": "22, 12, 5.8, 3.9"}, "descending by exchange": {"prefactor": "3.2e12, 3.2e12, 3.2e12, 3.2e12 (assumed to be that for hopping on the terrace, so these rates may be tenfold off or more)", "r²SCAN+rVV10": "1.5e-4, 2.9e-1, 1.6e3, 1.9e5", "PBEsol": "2.5e-1, 1.1e2, 1.1e5, 4.9e6", "RPBE": "5.0e-2, 3.0e1, 4.3e4, 2.4e6", "fastest_over_slowest": "1.6e3, 3.7e2, 68, 26"}}, "sites_and_saddles_in_r²SCAN+rVV10": {"terrace site": {"nearest_neighbours_A": "1 Mo at 2.51, 1 Mo at 2.53, 1 Mo at 2.88, 1 Mo at 2.92", "distance_beyond_the_edge's_row_A": -3.8, "height_over_the_edge's_row_A": 2.06, "most_displaced_atom_of_the_slab": "Mo, by 0.08 Å", "adatom's_Bader_charge_e": 0.75, "adatom's_Hirshfeld_moment_muB": 1.16, "cell's_moment_muB": 0.36, "change_in_the_work_function_eV": -0.54, "atoms_around_the_adatom_A": "Ti 0.00 0.00 0.00; Mo 0.91 0.85 -2.18; Mo -0.89 -1.66 -1.70; Mo -1.80 0.85 -2.09; Mo 1.81 -1.62 -1.63; Mo -0.01 -0.84 -4.04"}, "saddle on the terrace": {"energy_over_the_terrace_site_eV": 0.389, "nearest_neighbours_A": "1 Mo at 2.46, 1 Mo at 2.48", "distance_beyond_the_edge's_row_A": -3.78, "height_over_the_edge's_row_A": 2.07, "most_displaced_atom_of_the_slab": "Mo, by 0.10 Å", "adatom's_Bader_charge_e": 0.76, "adatom's_Hirshfeld_moment_muB": 1.18, "cell's_moment_muB": 0.15, "change_in_the_work_function_eV": -0.52, "adatom's_rough_share_of_the_motion_along_the_path": 0.96, "atoms_around_the_adatom_A": "Ti 0.00 0.00 0.00; Mo -0.47 0.93 -2.23; Mo 0.44 -1.72 -1.73; Mo 2.20 0.83 -2.12; Mo -2.22 -1.57 -1.65; Mo 3.15 -1.63 -1.66; Mo -3.18 0.88 -2.13"}, "site at the brink": {"energy_over_the_terrace_site_eV": 0.363, "nearest_neighbours_A": "1 Mo at 2.50, 1 Mo at 2.53, 1 Mo at 2.80", "distance_beyond_the_edge's_row_A": -1.34, "height_over_the_edge's_row_A": 2.02, "most_displaced_atom_of_the_slab": "Mo, by 0.07 Å", "adatom's_Bader_charge_e": 0.71, "adatom's_Hirshfeld_moment_muB": 1.28, "cell's_moment_muB": 2.78, "change_in_the_work_function_eV": -0.52, "atoms_around_the_adatom_A": "Ti 0.00 0.00 0.00; Mo 1.03 0.77 -2.14; Mo -0.75 -1.71 -1.71; Mo -1.70 0.80 -2.07; Mo 1.92 -1.68 -1.67; Mo 0.08 -0.94 -3.98; Mo 0.08 3.29 -2.58"}, "saddle of the descent by a hop": {"energy_over_the_terrace_site_eV": 1.691, "nearest_neighbours_A": "1 Mo at 2.46, 1 Mo at 2.52", "distance_beyond_the_edge's_row_A": 0.79, "height_over_the_edge's_row_A": 1.87, "most_displaced_atom_of_the_slab": "Mo, by 0.07 Å", "adatom's_Bader_charge_e": 0.58, "adatom's_Hirshfeld_moment_muB": 1.77, "cell's_moment_muB": 3.32, "change_in_the_work_function_eV": -0.59, "adatom's_rough_share_of_the_motion_along_the_path": 0.94, "atoms_around_the_adatom_A": "Ti 0.00 0.00 0.00; Mo -1.38 0.44 -1.99; Mo 1.44 0.45 -2.01; Mo 0.44 2.90 -2.37; Mo 0.44 -1.37 -3.69; Mo -2.27 2.92 -2.37; Mo -0.47 1.20 -4.24"}, "saddle of the descent by exchange": {"energy_over_the_terrace_site_eV": 1.329, "nearest_neighbours_A": "1 Mo at 2.19, 1 Mo at 2.59", "distance_beyond_the_edge's_row_A": -0.75, "height_over_the_edge's_row_A": 1.38, "most_displaced_atom_of_the_slab": "Mo, by 0.92 Å, with its neighbours 1 Ti at 2.19, 1 Mo at 2.40 Å", "adatom's_Bader_charge_e": 0.74, "adatom's_Hirshfeld_moment_muB": 0.01, "cell's_moment_muB": 1.03, "change_in_the_work_function_eV": -0.31, "adatom's_rough_share_of_the_motion_along_the_path": 0.34, "atoms_around_the_adatom_A": "Ti 0.00 0.00 0.00; Mo -0.32 -1.90 -1.04; Mo -1.21 1.62 -1.62; Mo 1.59 1.54 -1.59; Mo 2.44 -0.97 -1.21; Mo -2.94 -0.98 -1.21; Mo 0.56 -0.26 -3.34; Mo -2.10 -0.25 -3.38"}, "site at the step's foot": {"energy_over_the_terrace_site_eV": -0.73, "nearest_neighbours_A": "1 Mo at 2.53, 1 Mo at 2.66, 1 Mo at 2.72, 1 Mo at 2.94", "distance_beyond_the_edge's_row_A": 2.6, "height_over_the_edge's_row_A": -0.02, "most_displaced_atom_of_the_slab": "Mo, by 0.07 Å", "adatom's_Bader_charge_e": 0.87, "adatom's_Hirshfeld_moment_muB": 0.63, "cell's_moment_muB": 1.83, "change_in_the_work_function_eV": -0.23, "atoms_around_the_adatom_A": "Ti 0.00 0.00 0.00; Mo 0.88 0.79 -2.23; Mo -0.96 -1.72 -1.79; Mo -0.93 2.52 -0.44; Mo -1.87 0.76 -2.14; Mo 1.76 -1.73 -1.76; Mo 1.74 2.53 -0.45"}, "saddle along the step's foot": {"energy_over_the_terrace_site_eV": -0.264, "nearest_neighbours_A": "1 Mo at 2.45, 1 Mo at 2.59, 1 Mo at 2.68", "distance_beyond_the_edge's_row_A": 2.58, "height_over_the_edge's_row_A": -0.04, "most_displaced_atom_of_the_slab": "Mo, by 0.14 Å", "adatom's_Bader_charge_e": 0.88, "adatom's_Hirshfeld_moment_muB": 0.52, "cell's_moment_muB": 1.67, "change_in_the_work_function_eV": -0.19, "adatom's_rough_share_of_the_motion_along_the_path": 0.97, "atoms_around_the_adatom_A": "Ti 0.00 0.00 0.00; Mo -0.42 0.80 -2.28; Mo 0.49 -1.82 -1.78; Mo 0.48 2.60 -0.39; Mo 2.27 0.75 -2.11; Mo -2.20 -1.73 -1.73; Mo -2.19 2.52 -0.42; Mo -3.13 0.74 -2.12; Mo 3.21 -1.74 -1.75; Mo 3.17 2.53 -0.42"}}, "clean_surface": {"work_function_eV": {"r²SCAN+rVV10": 4.47, "PBEsol": 4.47, "RPBE": 4.2}, "largest_Hirshfeld_moment_of_an_atom_muB": {"r²SCAN+rVV10": 0.27, "PBEsol": 0.0, "RPBE": 0.0}}, "free_atom": {"moment_muB": {"r²SCAN+rVV10": 4.0, "PBEsol": 4.0, "RPBE": 3.7}, "note": "Each is that method's lowest state, while the real atom has 2 unpaired electrons (by ASE's table)."}, "notes_on_the_results": {"doubts": ["The clean slab is magnetic in r²SCAN+rVV10 (up to 0.27 μB on an atom), but not in PBEsol and RPBE. That magnetism may be an error of the functional, which its values then carry."]}, "run_times": ["r²SCAN+rVV10 relaxation of a bulk metal in the DFT code (1 atoms): 9 s on 8 vCPUs (AMD EPYC).", "r²SCAN+rVV10 relaxation of a clean slab (80 atoms): 1,062 s on 16 vCPUs (AMD EPYC).", "search for sites and paths on the learned potential PET-MAD-S v1.6.0 (81 atoms): 325 s on 8 vCPUs (AMD EPYC).", "r²SCAN+rVV10 single points that steer the search in the DFT code, 9 runs (81 atoms): 642 to 2,592 s each on 16 vCPUs (AMD EPYC, Intel Xeon, Intel Xeon 6975P-C).", "search for sites and paths on the learned potential PET-OMAD-S v1.0.0, corrected to the DFT points so far, 3 runs (81 atoms): 205 to 300 s each on 8 vCPUs (AMD EPYC).", "r²SCAN+rVV10 points that settle a minimum, and its search for lower states, in the DFT code, 3 runs (81 atoms): 2,255 to 3,585 s each on 16 vCPUs (AMD EPYC 9755, Intel Xeon).", "r²SCAN+rVV10 points that settle a saddle, and its search for lower states, in the DFT code, 4 runs (81 atoms): 1,727 to 3,686 s each on 16 vCPUs (AMD EPYC, Intel Xeon).", "r²SCAN+rVV10 single point of a clean slab, with the search for lower states, in the DFT code (80 atoms): 1,233 s on 16 vCPUs (AMD EPYC).", "r²SCAN+rVV10 states of a free atom in the DFT code (1 atoms): 146 s on 8 vCPUs (AMD EPYC).", "r²SCAN+rVV10 single points for the adatom's vibrations in the DFT code, 6 runs (81 atoms): 1,167 to 1,483 s each on 16 vCPUs (AMD EPYC, Intel Xeon, Intel Xeon 6975P-C).", "PBEsol relaxation of a bulk metal in the DFT code (1 atoms): 7 s on 8 vCPUs (AMD EPYC).", "PBEsol relaxation of a clean slab, 2 runs (80 atoms): 63 to 334 s each on 16 vCPUs (AMD EPYC).", "PBEsol single point of a clean slab, with the search for lower states, in the DFT code (80 atoms): 290 s on 16 vCPUs (AMD EPYC).", "PBEsol states of a free atom in the DFT code (1 atoms): 24 s on 8 vCPUs (AMD EPYC).", "PBEsol points that settle a minimum, and its search for lower states, in the DFT code, 3 runs (81 atoms): 602 to 893 s each on 16 vCPUs (AMD EPYC, AMD EPYC 9755).", "PBEsol points that settle a saddle, and its search for lower states, in the DFT code, 4 runs (81 atoms): 650 to 1,125 s each on 16 vCPUs (AMD EPYC, Intel Xeon).", "RPBE relaxation of a bulk metal in the DFT code (1 atoms): 7 s on 8 vCPUs (AMD EPYC).", "RPBE relaxation of a clean slab, 2 runs (80 atoms): 54 to 359 s each on 16 vCPUs (AMD EPYC).", "RPBE single point of a clean slab, with the search for lower states, in the DFT code (80 atoms): 329 s on 16 vCPUs (AMD EPYC).", "RPBE states of a free atom in the DFT code (1 atoms): 65 s on 8 vCPUs (AMD EPYC).", "RPBE points that settle a minimum, and its search for lower states, in the DFT code, 3 runs (81 atoms): 648 to 1,328 s each on 16 vCPUs (Intel Xeon, Intel Xeon 6975P-C).", "RPBE points that settle a saddle, and its search for lower states, in the DFT code, 4 runs (81 atoms): 919 to 1,575 s each on 16 vCPUs (AMD EPYC, AMD EPYC 9755)."]}